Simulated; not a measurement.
{"formula": "W2Se3S", "space_group": "P-6m2", "property": "point defect", "of": {"defect": "Se vacancy", "site": ["Se", "2g", 0, 0, 0.1897]}, "method": {"name": "DD-RSH-CAM supercell at one k-point, with the atoms held where r²SCAN+rVV10 left them after a search in PBEsol, and corrected for its size", "program": "VASP 6.6.1, with our DFT code for the band gap and the permittivities, and pydefect 0.10.1 for the correction", "known_error": "Seven anion vacancies' levels were 0.2 eV from measured ones on average."}, "caution": "The crystal's structure or ground state is in some doubt; see the notes after the results.", "structure": {"cell": {"a": 3.265, "c": 25.983}, "sites": [["W", "1a", 0, 0, 0], ["W", "1b", 0, 0, 0.5], ["W", "2h", "1/3", "2/3", 0.2543], ["Se", "2g", 0, 0, 0.1897], ["Se", "2g", 0, 0, 0.3188], ["Se", "2h", "1/3", "2/3", 0.0646], ["S", "2h", "1/3", "2/3", 0.441]], "relaxed_in": "r²SCAN+rVV10", "starting_structure": "a calculated one from the Alexandria database"}, "values": {"host_band_gap_eV": 1.0, "stable_charges": [0], "transition_levels": []}, "ground_state": {"method": "r²SCAN+rVV10", "program": "our DFT code", "energy_above_hull_meV_per_atom": 10, "magnetic_order": "none"}, "notes_on_the_results": {"notes": ["Charges from +2 to −2 were calculated, in a supercell of 108 atoms whose images lie 9.8 Å apart. There, at one mean-value k-point, away from Γ, VASP relaxed eleven defect structures with PBEsol, and then, with r²SCAN+rVV10, the best at each charge that the defect held. A relaxation stops, often at its first step in the second functional, once it is predicted to gain under 4 meV more in the first or 8 meV in the second, and that gain is counted. One that runs out of steps may have up to 50 meV left. The size correction (after Kumagai and Oba) uses a static permittivity taken as 6.2 to 14.4 by axis. In our DFT code's perturbation theory with r²SCAN a polar vibration is too near zero in frequency to fix the permittivity, and that vibration is taken as real and very soft. Of three sites it is on the one that is lowest at a charge of +2, by 0.01 and 0.03 eV in PBEsol. Its other charges were started only there, and on another site its levels may differ.", "VASP then ran DD-RSH-CAM on two of the defect's structures and on the perfect cell, with the atoms held. Those are the states that were stable in r²SCAN or might become so, and the hybrid hasn't tested any other charge. The valence-band top is the perfect cell's highest level, moved by r²SCAN's step from its k-point to the true top, and the gap of 1.0 eV is DD-RSH-CAM's by our DFT code. These values leave out spin–orbit coupling, which narrows the ground state's gap by 0.07 eV. DD-RSH-CAM's share of exact exchange falls from 100% at short range to 9% at long range, which is the inverse of the crystal's electronic permittivity, and is half way between at 0.4 Å. Where a band edge is made of d levels whose shell isn't full, DD-RSH-CAM's gap can be far too wide: by 1 to 3 eV in the monoxides from MnO to NiO (Liu et al., 2020, J. Phys.: Condens. Matter 32, 015502). In our tests it is 0.7 eV too wide in TiO₂, whose shell is empty, and in LiCoO₂, whose cobalt has no moment, it is 6.5 eV where HSE06 gives 4.2.", "The defect is neutral at every Fermi level, with no level found in the gap. No positive state was found to be stable in the gap. No negative state was found to be stable in the gap.", "Counting from the valence-band top, the study from r²SCAN+rVV10's energies, in HSE06's gap of 0.9 eV, has no level in the gap.", "At a charge of 0, its 3 nearest W (at first 2.52 Å away) move about 0.05 Å inwards.", "The remaining notes are on the crystal's structure and ground state.", "At its size, the gap in r²SCAN+rVV10 is typically 20 to 40% too narrow, by our tests, and can be under half the real one."]}, "run_times": {"this_property": ["Our DFT code, r²SCAN DFPT permittivity and Born charges with their ground state (12 atoms, 288 k-points, 288-point k-mesh for the density and further k-points of its own for the field's response): 61 s on 16 vCPUs (AMD EPYC).", "Our DFT code, RPA@r²SCAN dielectric matrix at one q-point with its ground state (12 atoms, 9 k-points, 1,001 empty bands, 150 eV screening cutoff): 40 s on 16 vCPUs (AMD EPYC).", "Our DFT code, DD-RSH-CAM single point, 2 runs (12 atoms, 128 k-points): 91 s to 1.7 min each on 16 vCPUs (AMD EPYC).", "Our DFT code, DD-RSH-CAM's screened stand-in single point with band energies (12 atoms, 128 k-points, bands at 2 k-points): 2.3 min on 16 vCPUs (AMD EPYC).", "Our DFT code, r²SCAN single point, 2 runs (12 atoms): 10 s (49 k-points) and 23 s (288 k-points) on 4 vCPUs (AMD EPYC).", "Our DFT code, r²SCAN single point with band energies (12 atoms, 200 k-points, bands at 79 k-points): 15 s on 16 vCPUs (AMD EPYC).", "Our DFT code, r²SCAN single point with band energies, 2 runs (12 atoms): 16 s (200 k-points, bands at 25 k-points) and 19 s (162 k-points, bands at 4 k-points) on 4 vCPUs (AMD EPYC).", "Our DFT code, HSE06 single point with band energies (12 atoms, 128 k-points, bands at 2 k-points): 1.8 min on 16 vCPUs (AMD EPYC).", "Our DFT code, HSE06 single point (12 atoms, 128 k-points): 78 s on 16 vCPUs (AMD EPYC).", "Our DFT code, r²SCAN DFPT Γ-point phonons, permittivity and Born charges with their ground state (12 atoms, 288 k-points, 288-point k-mesh for the density and further k-points of its own for the field's response): 2.3 min on 16 vCPUs (AMD EPYC).", "pydefect, finite-size charge corrections, 12 runs: 2 to 4 s each on 4 vCPUs (AMD EPYC), summing to 32 s.", "Its runs, timed or not, include those on the perfect crystal, and the semilocal search for the defect's structures."]}}